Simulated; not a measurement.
{"formula": "K3Br2Cl", "space_group": "P-3m1", "property": "spin–orbit splittings at the band edges", "method": {"name": "r²SCAN with spin–orbit coupling", "program": "dft", "known_error": "In our tests on 11 semiconductors with no atom heavier than tellurium, r²SCAN's split-off energies were typically 5% under the measured ones (in Carrier and Wei, arXiv:cond-mat/0403409), while its gaps are usually too narrow, and its spin splittings have had only one test against measurement (Sakano et al., arXiv:1205.3005)."}, "notes": ["The bands, and so the gap, were made self-consistent with spin–orbit coupling, with no atom moved.", "The crystal has an inversion, which with time reversal keeps every level twofold, so no band's spins are split.", "The remaining notes are on the crystal's structure and ground state.", "The gap of a halide in r²SCAN+rVV10 is typically 25 to 35% too narrow, by our tests."], "structure": {"cell": {"a": 4.551, "c": 11.153}, "sites": [["K", "1a", 0, 0, 0], ["K", "2d", "1/3", "2/3", 0.3444], ["Br", "2d", "1/3", "2/3", 0.8277], ["Cl", "1b", 0, 0, 0.5]], "relaxed_in": "r²SCAN+rVV10", "starting_structure": "a calculated one from the Open Quantum Materials Database"}, "values": {"r²SCAN_gap_without_the_coupling_eV": 5.24, "r²SCAN_gap_with_the_coupling_eV": 5.08, "valence_top_at": "Γ", "conduction_bottom_at": "Γ", "valence_spin_splitting_meV": 0, "valence_spin_splitting_coefficient_α_eV_Å": 0, "conduction_spin_splitting_meV": 0, "conduction_spin_splitting_coefficient_α_eV_Å": 0}, "ground_state": {"method": "r²SCAN+rVV10", "program": "dft", "energy_above_hull_meV_per_atom": 2, "magnetic_order": "none"}, "notes_on_the_results": {"notes": ["Without the coupling, neither edge is a threefold level that lies clear of the other bands, so no split-off energy is given."]}, "run_times": {"this_property": ["r²SCAN single point, 2 runs (6 atoms): 6 s (50 k-points) and 10 s (243 k-points) on 4 vCPUs (Intel Xeon).", "r²SCAN single point with band energies, 2 runs (6 atoms, 50 k-points): 9 s (bands at 3 k-points) and 10 s (bands at 51 k-points) on 4 vCPUs (Intel Xeon).", "r²SCAN+SOC single point with band energies (6 atoms, 50 k-points, with a search for the band edges over many further k-points): 5 s on 16 vCPUs (AMD EPYC).", "Together these used 3.7 vCPU-minutes."]}}